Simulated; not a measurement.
{"formula": "Mg9Ag11In4", "space_group": "Cmmm", "property": "relaxed structure and formation energy", "method": {"name": "r²SCAN", "program": "dft", "known_error": "On alloys and other crystals with few anions or none in our tests, it missed measured formation enthalpies by 0.05 eV per atom and volumes by 1.5% on average. Its competing phases and elements may have used any of our builds. Put on one zero, their energies agreed within 0.13 meV per atom in nine of ten, but about one magnetic run in fifty ended in another state."}, "notes": ["A learned potential took the relaxation's first steps, and DFT finished it. No distortion of lower symmetry was looked for, except any that an order of spins or orbitals brings, so the crystal may be unstable against one.", "The hull is built from a list of measured and predicted phases of these elements, in the same method. Most of those were relaxed by a learned potential and then loosely by DFT, which in a few left the potential's cell as it was.", "In our tests the cohesive energies of 22 transition metals missed by 0.4 eV per atom on average, and a compound carries its elements' errors in proportion.", "The states at the Fermi level are averaged over about 0.1 eV.", "A label such as Mg1 counts that element's sites, in the structure's order.", "The formation energy is relative to hcp Mg, fcc Ag and tetragonal In.", "Our list of phases has no other structure of this formula, so none was compared."], "values": {"formation_energy_eV_per_atom": -0.146, "energy_above_hull_meV_per_atom": 37, "cohesive_energy_eV_per_atom": 2.5, "band_gap_eV": 0.0, "states_at_fermi_level_per_eV_per_atom": 0.24, "unenhanced_sommerfeld_coefficient_mJ_per_K2_per_mol_of_atoms": 0.57, "density_g_per_cm3": 6.77, "volume_Å3_per_atom": 19.06, "magnetic_order": "none", "dimensions_of_bonding": 3, "is_polar": false, "nearest_neighbours_Å": {"Mg–Ag": 2.83, "Ag–Ag": 2.88, "Mg–In": 2.91}, "neighbours": {"Mg1": "4 In at 2.91 Å, 4 Ag at 3.05 Å and 2 Mg at 3.23 Å", "Mg2": "8 Ag at 2.83 to 2.91 Å, 3 Mg (1 at 3.07 and 2 at 3.23 Å) and 1 In at 3.27 Å", "Mg3": "8 Ag at 2.83 to 3.04 Å, 1 In at 3.03 Å and 4 Mg (2 at 3.23, 1 at 3.36 and 1 at 3.39 Å)", "Ag1": "4 Ag (2 at 2.90 and 2 at 3.23 Å) and 8 Mg at 2.91 Å", "Ag2": "4 Mg at 2.83 Å, 3 Ag (1 at 2.90 and 2 at 3.23 Å) and 4 In at 2.96 Å", "Ag3": "6 Mg (4 at 3.04 and 2 at 3.05 Å), 4 In at 3.08 Å and 2 Ag at 3.23 Å", "Ag4": "8 Mg (4 at 2.83 and 4 at 2.86 Å) and 4 Ag (2 at 3.23 and 2 at 3.26 Å)", "Ag5": "6 Mg (2 at 2.86, 2 at 2.87 and 2 at 2.98 Å), 4 Ag (1 at 2.88, 2 at 3.23 and 1 at 3.26 Å) and 2 In at 2.93 Å", "In": "3 Mg (1 at 2.91, 1 at 3.03 and 1 at 3.27 Å), 6 Ag (2 at 2.93, 2 at 2.96 and 2 at 3.08 Å) and 3 In (1 at 3.20 and 2 at 3.23 Å)"}, "lowest_mixture_of_other_formulas": [{"formula": "Mg5Ag6In", "space_group": "Immm", "share_of_atoms": 0.625, "formation_energy_eV_per_atom": -0.198, "structure_is_from": "Alexandria"}, {"formula": "MgAgIn", "space_group": "P-62m", "share_of_atoms": 0.25, "formation_energy_eV_per_atom": -0.159, "structure_is_from": "Alexandria"}, {"formula": "MgAg2In", "space_group": "Fm-3m", "share_of_atoms": 0.125, "formation_energy_eV_per_atom": -0.159, "structure_is_from": "the Materials Project"}], "energy_above_that_mixture_meV_per_atom": 37}, "structure": {"cell": {"a": 14.442, "b": 19.607, "c": 3.23}, "sites": [["Mg", "2a", 0, 0, 0], ["Mg", "8p", 0.1064, 0.4044, 0], ["Mg", "8p", 0.1163, 0.2316, 0], ["Ag", "2c", 0.5, 0, 0.5], ["Ag", "4h", 0.2991, 0, 0.5], ["Ag", "4j", 0, 0.1322, 0.5], ["Ag", "4j", 0, 0.3133, 0.5], ["Ag", "8q", 0.2255, 0.3213, 0.5], ["In", "8p", 0.1681, 0.0817, 0]], "relaxed_in": "r²SCAN", "before_relaxation": {"source": "a calculated one from the Alexandria database", "space_group": "Cmmm", "cell": {"a": 14.284, "b": 20.252, "c": 3.257}, "sites": [["Mg", "2a", 0, 0, 0], ["Mg", "8p", 0.1078, 0.4052, 0], ["Mg", "8p", 0.1161, 0.2308, 0], ["Ag", "2c", 0.5, 0, 0.5], ["Ag", "4h", 0.2969, 0, 0.5], ["Ag", "4j", 0, 0.1335, 0.5], ["Ag", "4j", 0, 0.3148, 0.5], ["Ag", "8q", 0.2232, 0.3197, 0.5], ["In", "8p", 0.1678, 0.0833, 0]]}}, "notes_on_the_results": {"notes": ["No lower state came from starting with parallel spins."]}, "run_times": {"relaxation_and_ground_state": ["The learned potential PET-MAD, first guess at the structure, which DFT may not use (24 atoms): 12 s on 4 vCPUs (AMD EPYC).", "r²SCAN single point, 4 runs (24 atoms): from 38 s (24 k-points, spin-polarised) to 76 s (216 k-points) on 4 vCPUs, summing to 4.4 min.", "r²SCAN single point (24 atoms, 72 k-points, spin-polarised, light settings): 11 s on 16 vCPUs (AMD EPYC 9R45).", "r²SCAN relaxation (24 atoms, 108 k-points, 5 steps): 2.7 min on 4 vCPUs (Intel Xeon Platinum 8124M).", "r²SCAN relaxation (24 atoms, 216 k-points, 7 steps): 5 s on one H100 GPU.", "r²SCAN single point with band energies (24 atoms, 108 k-points, bands at 104 k-points): 77 s on 4 vCPUs (AMD EPYC 9R45).", "Together these used 37 vCPU-minutes and 5 s of an H100."]}}